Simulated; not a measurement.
{"formula": "Sr2Ni4InSn3", "space_group": "P-4m2", "property": "relaxed structure and formation energy", "method": {"name": "r²SCAN", "program": "dft", "known_error": "On alloys and other crystals with few anions or none in our tests, it missed measured formation enthalpies by 0.05 eV per atom and volumes by 1.5% on average. Its competing phases and elements may have used any of our builds. Put on one zero, their energies agreed within 0.13 meV per atom in nine of ten, but about one magnetic run in fifty ended in another state."}, "notes": ["A learned potential took the relaxation's first steps, and DFT finished it. No distortion of lower symmetry was looked for, except any that an order of spins or orbitals brings, so the crystal may be unstable against one.", "The values with spin–orbit coupling rest on a further run, with no atom moved. All the others leave it out.", "The hull is built from a list of measured and predicted phases of these elements, in the same method. Most of those were relaxed by a learned potential and then loosely by DFT, which in a few left the potential's cell as it was.", "In our tests the cohesive energies of 22 transition metals missed by 0.4 eV per atom on average, and a compound carries its elements' errors in proportion.", "The states at the Fermi level are averaged over about 0.1 eV.", "A label such as Ni1 counts that element's sites, in the structure's order.", "Our list of phases has no other structure of this formula, so none was compared.", "r²SCAN puts grey tin, the reference for Sn, about 0.1 eV per atom too far below white tin, the metal (against the real difference in Mehl et al., arXiv:2010.07168). So a metal's formation energy can be about 0.1 eV too high for each Sn atom, as our fit to measured intermetallics also finds, with a wide scatter. That changes its energy above the hull only where elemental Sn is a competing phase."], "values": {"formation_energy_eV_per_atom": -0.38, "energy_above_hull_meV_per_atom": 36, "cohesive_energy_eV_per_atom": 3.82, "band_gap_eV": 0.0, "states_at_fermi_level_per_eV_per_atom": 0.64, "unenhanced_sommerfeld_coefficient_mJ_per_K2_per_mol_of_atoms": 1.51, "density_g_per_cm3": 7.05, "volume_Å3_per_atom": 20.76, "magnetic_order": "none", "formation_energy_with_spin_orbit_eV_per_atom": -0.381, "band_gap_with_spin_orbit_eV": 0.0, "states_at_fermi_level_with_spin_orbit_per_eV_per_atom": 0.64, "dimensions_of_bonding": 3, "is_polar": false, "nearest_neighbours_Å": {"Ni–Sn": 2.56, "Ni–In": 2.62, "Sr–Ni": 3.34}, "neighbours": {"Sr": "8 Ni (4 at 3.34 and 4 at 3.44 Å), 6 Sn (4 at 3.42 and 2 at 3.48 Å) and 2 In at 3.48 Å [1 more Sn at 3.69 Å]", "Ni1 and Ni2": "4 Sn at 2.56 Å, 4 Ni at 3.18 Å and 4 Sr at 3.34 Å", "Ni3": "3 Sn (1 at 2.57 and 2 at 2.62 Å), 2 In at 2.62 Å and 4 Sr at 3.44 Å", "In": "4 Ni at 2.62 Å, 4 Sn at 3.18 Å and 4 Sr at 3.48 Å [distorted cuboctahedron]", "Sn1": "4 Ni at 2.62 Å, 4 In at 3.18 Å and 4 Sr at 3.48 Å [distorted cuboctahedron]", "Sn2": "5 Ni (4 at 2.56 and 1 at 2.57 Å) and 4 Sr at 3.42 Å [1 more Sr at 3.69 Å]"}, "lowest_mixture_of_other_formulas": [{"formula": "SrSn", "space_group": "Cmcm", "share_of_atoms": 0.4, "formation_energy_eV_per_atom": -0.795, "structure_is_from": "the Materials Project"}, {"formula": "Ni3Sn2", "space_group": "Pnma", "share_of_atoms": 0.25, "formation_energy_eV_per_atom": -0.215, "structure_is_from": "the Materials Project"}, {"formula": "NiIn", "space_group": "P6/mmm", "share_of_atoms": 0.2, "formation_energy_eV_per_atom": -0.222, "structure_is_from": "the Materials Project"}, {"formula": "Ni", "share_of_atoms": 0.15}], "energy_above_that_mixture_meV_per_atom": 36}, "structure": {"cell": {"a": 4.499, "c": 10.256}, "sites": [["Sr", "2g", 0, 0.5, 0.2411], ["Ni", "1a", 0, 0, 0], ["Ni", "1b", 0.5, 0.5, 0], ["Ni", "2g", 0, 0.5, 0.6303], ["In", "1c", 0.5, 0.5, 0.5], ["Sn", "1d", 0, 0, 0.5], ["Sn", "2g", 0, 0.5, 0.8812]], "relaxed_in": "r²SCAN", "before_relaxation": {"source": "a calculated one from the Alexandria database", "space_group": "P-4m2", "cell": {"a": 4.563, "c": 10.238}, "sites": [["Sr", "2g", 0, 0.5, 0.2402], ["Ni", "1a", 0, 0, 0], ["Ni", "1b", 0.5, 0.5, 0], ["Ni", "2g", 0, 0.5, 0.63], ["In", "1c", 0.5, 0.5, 0.5], ["Sn", "1d", 0, 0, 0.5], ["Sn", "2g", 0, 0.5, 0.8819]]}}, "notes_on_the_results": {"notes": ["The formation energy is relative to fcc Sr (ferromagnetic in r²SCAN, unlike the real metal; the moments lower that metal by about 8 meV per Sr atom), ferromagnetic fcc Ni, tetragonal In and grey Sn.", "No lower state came from starting with parallel or opposed spins."]}, "run_times": {"relaxation_and_ground_state": ["The learned potential PET-OMat, first guess at the structure, which DFT may not use (10 atoms): 12 s on 4 vCPUs (AMD EPYC).", "r²SCAN single point, 12 runs (10 atoms): from 14 s (192 k-points, light settings) to 53 s (192 k-points, spin-polarised, light settings) on 4 vCPUs (AMD EPYC), summing to 5.7 min.", "r²SCAN single point, 2 runs (20 atoms, spin-polarised, light settings): 16 s (98 k-points) and 35 s (128 k-points) on 16 vCPUs (AMD EPYC).", "r²SCAN relaxation, 2 runs (10 atoms, 5 steps): 15 s (192 k-points) and 19 s (432 k-points) on 16 vCPUs (AMD EPYC).", "r²SCAN single point with band energies (10 atoms, 216 k-points, bands at 121 k-points): 17 s on 16 vCPUs (AMD EPYC).", "r²SCAN single point with density of states (10 atoms, 147 k-points, 1,176-point k-mesh for the density of states): 16 s on 16 vCPUs (AMD EPYC).", "r²SCAN+SOC single point with density of states (10 atoms, 147 k-points, 1,176-point k-mesh for the density of states): 54 s on 16 vCPUs (AMD EPYC).", "Together these used 69 vCPU-minutes."]}}